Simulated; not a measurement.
{"formula": "YRh2Ge2", "space_group": "I4/mmm", "property": "Raman spectrum", "method": {"name": "harmonic modes at Γ, from force constants by perturbation theory in r²SCAN", "program": "The DFT code, with our own scripts for the modes and their symmetries", "known_error": "In our tests on 8 metals, half of 23 measured Raman lines were met within 2.1%, but three were 13 to 15% off."}, "notes": ["Only a few kinds of bond are examined in naming a mode's motion, so it may also stretch others.", "The lines' areas aren't calculated.", "The k-points can move a metal's low modes far: in our tests a denser mesh raised one by half in one metal, and made a large imaginary one real in another."], "caution": "Some of these results are doubtful; see the notes after them.", "structure": {"cell": {"a": 4.109, "c": 10.304}, "sites": [["Y", "2a", 0, 0, 0], ["Rh", "4d", 0, 0.5, 0.25], ["Ge", "4e", 0, 0, 0.3779]], "relaxed_in": "r²SCAN", "starting_structure": "a measured one from the Crystallography Open Database"}, "values": {"lines_allowed_by_symmetry": 4, "strongest_line_cm-1": null, "strongest_line_percent_of_area": null, "strongest_line_efficiency_1e-9_per_cm_per_sr": null, "total_efficiency_1e-9_per_cm_per_sr": null, "lines": [{"frequency_cm-1": 134, "symmetry": "B1g", "kinetic_energy_and_motion": "Rh 100%"}, {"frequency_cm-1": 147, "symmetry": "Eg", "kinetic_energy_and_motion": "Ge 65%, Rh 35%"}, {"frequency_cm-1": 265, "symmetry": "Eg", "kinetic_energy_and_motion": "Rh 65%, Ge 35%; stretches Rh–Ge"}, {"frequency_cm-1": 270, "symmetry": "A1g", "kinetic_energy_and_motion": "Ge 100%; stretches Ge–Ge and Rh–Ge"}], "optical_modes_by_where_symmetry_allows_them": {"Raman": "A1g + B1g + 2Eg", "infrared": "2A2u + 2Eu"}}, "ground_state": {"method": "r²SCAN", "program": "dft", "energy_above_hull_meV_per_atom": 0, "magnetic_order": "none"}, "notes_on_the_results": {"notes": ["In r²SCAN the crystal has no gap, so any laser would be in resonance.", "A separate calculation of its harmonic spectrum, by frozen waves, found no imaginary mode at its own wavevectors."]}, "run_times": {"this_property": ["r²SCAN DFPT Γ-point phonons with their ground state (5 atoms, 972 k-points): 1.8 min on 16 vCPUs (AMD EPYC)."]}}